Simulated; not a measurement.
{"formula": "ZrIrSn", "space_group": "P-62m", "property": "Bader charges", "method": {"name": "r²SCAN, with Bader's analysis of the density", "program": "our DFT code", "known_error": "In our tests on over 100 crystals, our DFT code's and VASP's mean charges of an element differed by 0.01 e in the median, and by about 0.3 e at most, in perchlorates, where our DFT code's match a calculation with all the electrons."}, "notes": ["Sites are numbered by element in the order of the structure's list, and are given only where an element's atoms differ by 0.05 e or more.", "A Bader charge is not an oxidation state: in a salt it's usually smaller, and in an alloy it also counts how the atoms share the space.", "Our own script averages the atoms' charges, and gives any maximum of the density on a bond between two like atoms of a non-metal or metalloid to those atoms.", "Electrons between the atoms, as in an electride, count as an atom's unless the density has a maximum there.", "The values leave out spin–orbit coupling.", "The remaining notes are on the crystal's structure and ground state.", "A real form can lie above another if it is made at high pressure or temperature. DFT can also misrank two forms, as r²SCAN puts rutile above anatase, and hcp Co above bcc."], "values": {"mean_charges_e": {"Zr": 1.71, "Ir": -1.89, "Sn": 0.18}, "charges_of_unlike_sites_e": {"Ir1": -1.71, "Ir2": -1.98}, "mean_basin_volumes_Å3": {"Zr": 14.0, "Ir": 24.6, "Sn": 19.2}}, "structure": {"cell": {"a": 7.314, "c": 3.745}, "sites": [["Zr", "3f", 0.3956, 0, 0], ["Ir", "1a", 0, 0, 0], ["Ir", "2d", "1/3", "2/3", 0.5], ["Sn", "3g", 0.7336, 0, 0.5]], "relaxed_in": "r²SCAN", "starting_structure": "a measured one from the Crystallography Open Database"}, "ground_state": {"method": "r²SCAN", "program": "our DFT code", "energy_above_hull_meV_per_atom": 18, "magnetic_order": "none"}, "notes_on_the_results": {"notes": ["The remaining notes are on the crystal's structure and ground state.", "The crystal lies 18 meV per atom above another structure of this formula, one from the Materials Project in space group P-62c."]}, "run_times": {"this_property": ["Our DFT code, r²SCAN single point with Bader charges (9 atoms, 637 k-points): 80 s on 4 vCPUs (Intel Xeon)."]}}